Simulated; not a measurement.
{"formula": "KBeAlH6", "space_group": "P312", "property": "band gap", "method": {"name": "HSE06, without phonons or spin–orbit coupling, but for the values that name the coupling", "program": "dft", "known_error": "In our tests on 150 semiconductors to which it gave 1 to 4 eV, HSE06 missed the measured gap by 0.3 eV on average, and was up to about 1 eV too narrow in ionic ones."}, "structure": {"cell": {"a": 4.402, "c": 5.696}, "sites": [["K", "1a", 0, 0, 0], ["Be", "1d", "1/3", "2/3", 0.5], ["Al", "1f", "2/3", "1/3", 0.5], ["H", "6l", 0.0163, 0.3795, 0.6648]], "relaxed_in": "r²SCAN", "starting_structure": "a calculated one from the Alexandria database"}, "values": {"band_gap_eV": 3.66, "gap_type": "direct", "valence_top_at": "Γ", "conduction_bottom_at": "Γ", "least_direct_gap_eV": 3.66, "band_gap_with_spin_orbit_eV": 3.66}, "ground_state": {"method": "r²SCAN", "program": "dft", "energy_above_hull_meV_per_atom": 64, "band_gap_eV": 3.01, "magnetic_order": "none"}, "notes_on_the_results": {"notes": ["Spin–orbit coupling doesn't change the gap in r²SCAN on this structure, and so is taken not to change HSE06's."]}, "run_times": {"this_property": ["HSE06 single point with band energies (9 atoms, 81 k-points, bands at 3 k-points): 9 s on 16 vCPUs (Intel Xeon).", "r²SCAN+SOC single point with band energies (9 atoms, 100 k-points, with a search for the band edges over many further k-points): 7 s on 16 vCPUs (Intel Xeon).", "Together these used 4.3 vCPU-minutes.", "Of these, the runs added for a study of the band edges with spin–orbit coupling (methods run: r²SCAN+SOC) used 1.9 vCPU-minutes.", "A calculation may also rest on runs that weren't added for it."]}}